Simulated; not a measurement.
{"formula": "VSe2", "space_group": "P6_3/mmc", "property": "one free layer's structure and bands, and the energy to peel it off the crystal", "method": {"name": "r²SCAN+rVV10, with HSE06 for the gap that is marked so", "program": "dft", "known_error": "Layers with moments or a Hubbard U are all but untested against measurement, and in our tests of r²SCAN+rVV10 on others its exfoliation energies lay within the wide scatter of measurements for three crystals and 35% under the one measurement for a fourth, the gaps of 11 monolayers were on average a fifth narrower than tunnelling spectra give on a substrate (which itself narrows them), and the ionisation energies of three dichalcogenides were within 0.15 eV of the usual values on a substrate, so that with the narrow gaps their affinities came out 0.4 to 0.6 eV too large, while wide-gap BN's ionisation energy was 1.5 eV too small. Those tests were all without HSE06."}, "notes": ["Those differ slightly, which adds to the error of any difference between the runs, and can by itself fail a check.", "The layer's values leave out spin–orbit coupling.", "The free layer keeps the order of spins that it has within the crystal, though the crystal as a whole is antiferromagnetic, and no other was tried.", "The shortest contact between the crystal's layers is Se–Se.", "The layer was relaxed with about 14 Å of vacuum between its images, keeping its symmetry, and wasn't tested for distortions or unstable vibrations. Its cell is converged to about 0.3% by its stress, with any steps made between relaxations in fixed cells.", "The space group and the ground state are the bulk crystal's, as are the sizes of the errors in the later notes, though their warnings about the method hold for the layer too.", "The remaining notes are on the crystal's structure and ground state.", "Without a U, the gap in r²SCAN+rVV10 of a compound with moments on an open d shell can be several times too narrow.", "r²SCAN+rVV10 can choose the wrong magnetic order, or give one to a crystal that really has none."], "caution": "Some of these results are doubtful; see the notes after them.", "structure": {"free_layer": {"layer_group_in_its_standard_setting": "p-6m2", "cell": {"a": 3.331, "b": 3.331, "gamma": 120.0}, "columns": ["element", "x", "y", "height_Å", "moment_within_its_sphere_μB"], "atoms": [["V", 0.0, 0.0, 0.0, 1.05], ["Se", 0.6667, 0.3333, -1.583, -0.1], ["Se", 0.6667, 0.3333, 1.583, -0.1]], "relaxed_in": "r²SCAN+rVV10"}, "bulk_crystal": {"cell": {"a": 3.338, "c": 12.753}, "sites": [["V", "2b", 0, 0, 0.25], ["Se", "4f", "1/3", "2/3", 0.1261]], "relaxed_in": "r²SCAN+rVV10", "starting_structure": "a calculated one from the Open Quantum Materials Database"}}, "values": {"exfoliation_energy_meV_per_Å2": 21.4, "exfoliation_energy_meV_per_atom": 69, "layer_band_gap_eV": 0.65, "layer_gap_is_direct": true, "layer_valence_top_at": "K", "layer_conduction_bottom_at": "K", "layer_band_gap_hse06_eV": 0.89, "layer_ionisation_energy_eV": 5.92, "layer_electron_affinity_eV": 5.27, "layer_magnetic_order": "ferromagnetic", "layer_net_moment_μB_per_formula_unit": 1.0, "layer_thickness_between_outermost_nuclei_Å": 3.17, "layer_strain_when_freed_percent": -0.2, "layer_spacing_in_the_crystal_Å": 6.38, "shortest_contact_between_layers_Å": 3.75}, "ground_state": {"method": "r²SCAN+rVV10", "program": "dft", "energy_above_hull_meV_per_atom": 6, "magnetic_order": "antiferromagnetic"}, "notes_on_the_results": {"notes": ["Where the edges lie is less sure than the gap, since other valleys may come close.", "In HSE06, by the DFT code, at the same positions and without spin–orbit coupling, the layer's gap is 0.89 eV. The crystal's gap in HSE06 is 0.66 eV."]}, "run_times": {"this_property": ["r²SCAN+rVV10 single point, 5 runs (spin-polarised): from 9 s (3 atoms, 81 k-points, cell with vacuum) to 24 s (6 atoms, 243 k-points) on 4 vCPUs (AMD EPYC), summing to 65 s.", "r²SCAN+rVV10 single point (6 atoms, 243 k-points, spin-polarised): 16 s on 16 vCPUs (AMD EPYC).", "r²SCAN+rVV10 relaxation in a fixed cell, 3 runs (3 atoms, 81 k-points, spin-polarised, cell with vacuum): from 9 s (3 steps) to 10 s (4 steps) on 4 vCPUs (AMD EPYC), summing to 28 s.", "r²SCAN+rVV10 single point with band energies, 3 runs (3 atoms, 100 k-points, spin-polarised, cell with vacuum): from 11 s (bands at 24 k-points) to 25 s (bands at 98 k-points) on 4 vCPUs (AMD EPYC), summing to 47 s.", "HSE06 single point with band energies, 2 runs (spin-polarised): 24 s (3 atoms, 98 k-points, bands at 4 k-points, cell with vacuum) and 33 s (6 atoms, 72 k-points, bands at 1 k-point) on 16 vCPUs (AMD EPYC).", "PBEsol+U single point, 3 runs (spin-polarised): from 4 s (3 atoms, 25 k-points, cell with vacuum) to 22 s (6 atoms, 50 k-points) on 4 vCPUs (AMD EPYC), summing to 34 s.", "PBEsol+U search for the lowest filling of the orbitals, 2 runs (spin-polarised, light settings): 23 s (3 atoms, 25 k-points, cell with vacuum) and 2.7 min (6 atoms, 50 k-points) on 4 vCPUs (AMD EPYC).", "PBEsol+U single point, 2 runs (spin-polarised): 7 s (3 atoms, 25 k-points, cell with vacuum) and 8 s (6 atoms, 50 k-points) on 4 vCPUs (AMD EPYC).", "HSE06 single point with band energies (3 atoms, 98 k-points, bands at 4 k-points, spin-polarised, cell with vacuum): 3.1 min on 16 vCPUs (AMD EPYC).", "HSE06 single point (6 atoms, 72 k-points, spin-polarised): 56 s on 16 vCPUs (AMD EPYC).", "Together these used 1.8 vCPU-hours."]}}